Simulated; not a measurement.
{"formula": "Sr6As2PN", "space_group": "P2_1/c", "property": "electric field gradients and quadrupole couplings", "method": {"name": "r²SCAN+rVV10", "program": "dft", "known_error": "In our tests on 74 crystals, 83 quadrupole couplings of various elements lay typically 10% from the measured ones, and within 25% four times in five, though small ones can be far off."}, "notes": ["The gradients are for atoms at rest. Vzz is the tensor's principal value of largest size. A coupling is the size of eQVzz/h, for the isotope's tabulated quadrupole moment Q (Stone, IAEA, INDC(NDS)-0833, 2021). A site's number counts its element's sites in the structure's order.", "The remaining notes are on the crystal's structure and ground state.", "The gap in r²SCAN+rVV10 is typically 20 to 30% too narrow, by our tests."], "caution": "Some of these results are doubtful; see the notes after them.", "values": {"sites": {"Sr1": {"Vzz_1e21_V_per_m2": -11.3, "asymmetry": 0.89, "isotope": "87Sr", "quadrupole_coupling_size_MHz": 83.2, "highest_NQR_line_MHz": 12.9}, "Sr2": {"Vzz_1e21_V_per_m2": -12.4, "asymmetry": 0.26, "isotope": "87Sr", "quadrupole_coupling_size_MHz": 91.8, "highest_NQR_line_MHz": 15.2}, "Sr3": {"Vzz_1e21_V_per_m2": -11.9, "asymmetry": 0.22, "isotope": "87Sr", "quadrupole_coupling_size_MHz": 87.5, "highest_NQR_line_MHz": 14.5}, "As": {"Vzz_1e21_V_per_m2": -3.64, "asymmetry": 0.28, "Vzz_axis": "at 21° to its shortest bond (to Sr)", "isotope": "75As", "quadrupole_coupling_size_MHz": 27.4, "highest_NQR_line_MHz": 13.9}, "P": {"Vzz_1e21_V_per_m2": 2.25, "asymmetry": 0.68}, "N": {"Vzz_1e21_V_per_m2": 1.15, "asymmetry": 0.77, "isotope": "14N", "quadrupole_coupling_size_MHz": 0.568, "highest_NQR_line_MHz": 0.535}}}, "structure": {"cell": {"a": 7.318, "b": 7.755, "c": 12.783, "beta": 124.82}, "sites": [["Sr", "4e", 0.1521, 0.0492, 0.2658], ["Sr", "4e", 0.264, 0.6802, 0.0559], ["Sr", "4e", 0.385, 0.2084, 0.0612], ["As", "4e", 0.2698, 0.0694, 0.7492], ["P", "2a", 0, 0, 0], ["N", "2d", 0.5, 0, 0.5]], "relaxed_in": "r²SCAN+rVV10", "starting_structure": "a calculated one from the Alexandria database"}, "ground_state": {"method": "r²SCAN+rVV10", "program": "dft", "energy_above_hull_meV_per_atom": 41, "magnetic_order": "none"}, "notes_on_the_results": {"notes": ["By Löwdin's projections, As's p orbital along the axis of Vzz holds 1.37 electrons, and the two across it 1.34 each on average. These counts move charge from anions to cations, so they compare only between sites with like neighbours, and to about 0.03 electron. In our tests an imbalance of under 0.2 electron followed the gradient poorly.", "Where the asymmetry is near 1, Vzz's sign and axis say little."]}, "run_times": {"this_property": ["r²SCAN+rVV10 single point with electric field gradients (20 atoms, 72 k-points): 17 s on 16 vCPUs (AMD EPYC).", "r²SCAN+rVV10 single point (20 atoms, 72 k-points): 24 s on 16 vCPUs (AMD EPYC).", "Together these used 11 vCPU-minutes."]}}